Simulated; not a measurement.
{"formula": "FeTiTe3", "space_group": "P2_1/m", "property": "effective masses", "method": {"name": "r²SCAN+rVV10 without spin–orbit coupling or phonons, as the bare bands' conductivity masses, averaged over each edge's carriers at 300 K", "program": "The DFT code and BoltzTraP2 26.3.1", "known_error": "Our tests don't cover masses that fail their checks, or that are from a gap under 0.1 eV."}, "notes": ["Carrier masses, by BoltzTraP2 on the DFT code's bands in r²SCAN+rVV10 without spin–orbit coupling, whose gap is 0.09 eV. They are averaged over the carriers in all of a band edge's valleys at 300 K, with one relaxation time, and over magnetic domains. The figures in these notes are only a guide, and aren't given as values.", "The remaining notes are on the crystal's structure and ground state.", "r²SCAN's large moments can open a gap in a chalcogenide or pnictide of Fe, Co or Ni that is really a metal, as FeSe is, though a real gap may also be over twice as wide.", "r²SCAN+rVV10 can choose the wrong magnetic order, or give one to a crystal that really has none."], "caution": "Some of these results are doubtful; see the notes after them.", "values": {"electron_mass_mₑ": null, "hole_mass_mₑ": null}, "structure": {"cell": {"a": 7.353, "b": 3.84, "c": 10.499, "beta": 113.94}, "sites": [["Fe", "2e", 0.0283, 0.25, 0.4177], ["Ti", "2e", 0.9706, 0.25, 0.8405], ["Te", "2e", 0.2238, 0.25, 0.6859], ["Te", "2e", 0.2971, 0.25, 0.3245], ["Te", "2e", 0.7552, 0.25, 0.9997]], "relaxed_in": "r²SCAN+rVV10", "starting_structure": "a calculated one from the Alexandria database"}, "ground_state": {"method": "r²SCAN+rVV10", "program": "dft", "energy_above_hull_meV_per_atom": 31, "magnetic_order": "antiferromagnetic"}, "notes_on_the_results": {"notes": ["Electrons: 0.36 mₑ along b, 1.50 at 2° from the normal to the ab plane and 4.76 at 2° from a, with a harmonic mean of 0.82. Within the layers the mass runs from 0.36 mₑ along b to 1.66 along c, with a harmonic mean of 0.59. Their density-of-states mass, with all bands and valleys, is 2.10 mₑ. At the edge's own wavevector, the next band of its spin lies 0.35 eV higher. Among the states within 0.1 eV of the edge, that vertical distance falls to about 0.04 eV.", "Holes: 0.32 mₑ along b, 0.43 at 3° from c and 8.39 at 3° from the normal to the bc plane, with a harmonic mean of 0.54. Within the layers the mass runs from 0.32 mₑ along b to 0.43 along c, with a harmonic mean of 0.37. Their density-of-states mass, with all bands and valleys, is 0.92 mₑ. At the edge's own wavevector, the next band of its spin lies 0.29 eV lower. Among the states within 0.1 eV of the edge, that vertical distance falls to about 0.17 eV.", "The magnetic cell is twice as large as the crystal's primitive cell. That folds the bands, so the next band can be the same one, brought from another wavevector.", "With a gap under 0.1 eV the masses are unsure, since a slight error in the levels could close it, or change a light mass greatly.", "The remaining notes are on the crystal's structure and ground state.", "In its magnetic order, a distortion strains the crystal by up to 2.1% and shifts atoms by up to 0.09 Å, which is averaged out in the structure that is given.", "The ground state's band edges weren't searched for again with spin–orbit coupling, so its gap with that may be too wide."]}, "run_times": {"this_property": ["r²SCAN+rVV10 single point with band energies, 6 runs (20 atoms, 196 k-points, spin-polarised): from 67 s (bands at 1 k-point) to 3.8 min (bands at 320 k-points) on 16 vCPUs (AMD EPYC), summing to 15 min.", "BoltzTraP2, band interpolation and Boltzmann transport (20 atoms, 16 bands, 575 irreducible k-points): 10 s on 4 vCPUs (AMD EPYC).", "Together these used 3.9 vCPU-hours."]}}